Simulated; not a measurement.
{"property": "core-level binding energies and their shifts (XPS)", "surface": "α-cristobalite SiO₂(101) with 4.9 single silanols per nm²", "species": "What this step leaves on the surface.", "step": "First ligand exchange, on α-cristobalite SiO₂(101) with 4.9 single silanols per nm²: Ir(MeCp)(chd) binds at O–H and loses MeCp as MeCpH", "equation": "O–H* + Ir(MeCp)(chd) → O–Ir(chd)* + MeCpH", "notation": "A star marks what is bound to the surface. MeCp is methylcyclopentadienyl and chd is 1,3-cyclohexadiene.", "molecules": ["Ir(MeCp)(chd), (1,3-cyclohexadiene)(methylcyclopentadienyl)iridium", "MeCpH, 1-methylcyclopentadiene"], "structure_from": "r²SCAN+rVV10 in our DFT code relaxed it, after a search with a learned potential. In that functional the step's energy is +1.15 eV, where a negative one is downhill. That doesn't show that the step occurs, and the product may have lower forms.", "slab": "The slab was cut from the bulk crystal, with two sheets of tetrahedra. Its lowest layers are held at the bulk's places, and their cut bonds are capped with H. Its top was annealed with the learned potential PET-MAD-S 1.6, and r²SCAN+rVV10 then chose among several forms. Here its cell has 64 O, 32 Si, 23 H, Ir and 6 C in all, on 1.63 nm², which makes 0.61 of the added species per nm².", "definition": "A binding energy is the energy that takes one electron out of that atom's core shell, with the other electrons relaxed and the nuclei held, as in the main line of an X-ray photoelectron spectrum (XPS). It counts from the clean face's vacuum level, with the substrate's own lines held where they are on the clean face, as spectra are aligned in practice. A measured spectrum counts from the sample's Fermi level, and so lies several eV lower, so it's the distances between the lines here, the substrate's included, that compare with one. A shift is this line less the other, so that a positive one is a higher binding energy. Its initial-state part is the change in the depth of the shell's Kohn–Sham level without a hole, and its final-state part is the rest, which is negative where the hole is better screened. Satellites, multiplets and vibrations are left out.", "method": "Plane-wave PAW DFT in VASP 6.6.1, in r²SCAN, HSE06 and PBEsol, all on that one structure, with a cutoff of 450 eV, real-space projectors, Gaussian smearing of 0.05 eV, the Γ point, and the Coulomb kernel cut off across the vacuum. The PAW files are O, Si_GW, H, Ir and C. Each energy is the difference of two self-consistent total energies, with and without the hole (ΔSCF). The hole is spherical and has no spin, and the rest of the core is frozen. The runs have no spin. The electron leaves the slab. Our own classical correction turns the thin slab, with a hole in every cell, into a thick solid with one hole. It treats the hole as a charge in a layered dielectric (after Komsa and Pasquarello, Phys. Rev. Lett. 110, 095505, 2013), whose permittivity is the slab's own answer to a field in r²SCAN. With a hole the bands' fillings are held, with few or no empty bands, so VASP's warnings of too few bands and of their order are expected. The energy is minimised until a step gains under 3 meV, or for at most 16 steps (twice, if those still gain over 30), in PBEsol from the ground state's orbitals, and then in each other functional from the last one's. That aims at the state which grows out of the ground state, though where the hole pulls an empty level down, electrons can drift into it. Charges are Bader's, from critic2, and count the hole's own. They're only a rough guide to a shift, since a hole makes its atom's basin swell, and the border between two atoms of one element moves easily. So a species' gain of Bader electrons overstates what the hole draws from the slab, most of all where its atom is bonded to the surface. A bond here is a distance within about 0.4 Å of the sum of two covalent radii.", "scale": "The calculation gives only differences, so each functional is made to match one measured line of each element, which no shift depends on: Ir 4f7/2 at 60.8 eV from the Fermi level in iridium (as given by the X-Ray Data Booklet), with HSE06 made to match r²SCAN on Ir(acac)3 gas instead; C 1s at 290.84 eV in CH4 gas (as given by Wang and Chong, 2025); O 1s at 539.9 eV in H2O gas (as given by Ozaki et al., 2016); Si 2p3/2 at 107.1 eV in SiH4 gas (our estimate from the 107.3 eV that Ozaki et al., 2016 give for Si 2p, which we take for the doublet's centre). ", "known_errors": "Our lab check was on OH, water and small molecules on oxides, half of them on TiO₂. r²SCAN missed 14 measured shifts between two lines of one element in one sample by 0.30 eV on average, or 11% of their mean size (HSE06 by 0.31 eV and PBEsol by 0.29 eV), and by 1.1 at most, and had the right sign in 14 of the 14 of 0.2 eV or more. It missed 4 distances between lines of unlike elements by 0.34 eV on average, or 0.16% (HSE06 by 0.26 eV and PBEsol by 0.53 eV), and by 0.5 at most. That met our own marks. It had no case like this one, with such a species on this sort of substrate, so these values' errors may be larger. A transition metal's own line in a compound is less sure: r²SCAN missed 6 measured shifts of Ti, Cr, Fe and Co between gases by 0.45 eV on average, or 18% (HSE06 by 0.30 eV). The scale of Ir is set in a metallic crystal, and carries over to other materials less well. On such scales r²SCAN's binding energies of gases were off from measurements by -0.1 to +0.1 eV for Sn, -1.2 to -0.3 eV for Ti, -1.1 to -0.3 eV for Cr, +0.3 to +0.4 eV for Fe and +0.2 to +0.9 eV for Co (at most 0.3%), and no other element was tested. A distance between such a line and another element's has that error too, and shifts between like compounds should be surer. On the molecules by which we chose the PAW files, r²SCAN's shifts differed on average from those of all-electron PySCF, whose whole core relaxes, by 0.05 eV for C (1%; 10 molecules; 0.03 eV in the final-state part alone), 0.03 eV for O (2%; 8 molecules; 0.05 eV in the final-state part alone) and 0.18 eV for Si (7%; 6 molecules; 0.11 eV in the final-state part alone). No all-electron calculation has tested the frozen core of Ir. In tests on a few insulators and semiconductors, a line moved by 0.03 eV on average and 0.16 at most with the holes twice as far apart, at the same coverage (21 holes, in PBEsol); by 0.03 eV on average and 0.10 at most with a thicker slab (9 holes, in PBEsol); by 0.01 eV on average and 0.08 at most with a finer k-mesh (15 holes, in PBEsol); by 0.03 eV on average and 0.13 at most with a cutoff of 600 eV and exact projectors (9 holes, in r²SCAN). Between our thin slabs of one compound, the distance of the substrate's own lines from each other varies by up to about 0.4 eV (0.7 in SrTiO₃). No shift of a surface species from a free molecule was checked against measurements, and such a one also has the error of the face's vacuum level. The lines are for this coverage, and include the field of the species in the other cells. In three PBEsol tests outside metals, a quarter of the coverage moved a line by 0.14 to 0.37 eV, or 14 to 27% of the species' change to the vacuum level. A line also depends on its structure: bonds 0.02 Å shorter moved one molecule's Hf 4f by 0.22 eV.", "substrate": {"about": "Its own lines are of a hole on one atom near the clean slab's middle, which is only 4 Å under its outermost atoms, moved by their initial-state shifts to the mean of that element's atoms there.", "binding_energy_eV": {"Si 2p3/2": {"r²SCAN": 108.64, "HSE06": 108.69, "PBEsol": 108.4}, "O 1s": {"r²SCAN": 537.97, "HSE06": 537.95, "PBEsol": 537.94}}, "electronic_permittivity_in_the_slab's_middle_in_r²SCAN": 2.2, "change_of_the_vacuum_level_from_the_clean_face's_in_r²SCAN_eV": -0.52}, "lines": [{"line": "Ir 4f7/2", "atom": "Ir1", "which_is": "Ir in C6H8Ir, bonded to 4 C, and to O of the surface", "atoms_like_it_with_itself": 1, "bond_lengths_ang": {"C": [2.07, 2.07, 2.11, 2.11], "surface O": [1.92]}, "height_over_the_clean_face's_outermost_heavy_atom_ang": 1.3, "binding_energy_eV": {"r²SCAN": 67.24, "HSE06": 66.91, "PBEsol": 67.04}, "shifts": [{"from": "free Ir(MeCp)(chd)'s Ir bonded to 9 C", "eV": {"r²SCAN": 0.59, "HSE06": 0.58, "PBEsol": 0.47}, "initial-state_part_in_r²SCAN_eV": 0.87, "final-state_part_in_r²SCAN_eV": -0.28}], "in_r²SCAN": {"bader_charge_without_and_with_the_hole_e": [0.53, 0.6], "species'_gain_of_bader_electrons_with_the_hole": 0.2, "correction_for_the_hole's_images_already_included_eV": 2.25}}, {"line": "C 1s", "atom": "C2", "which_is": "C in C6H8Ir, bonded to H, 2 C and Ir", "atoms_like_it_with_itself": 4, "bond_lengths_ang": {"H": [1.09], "C": [1.44, 1.51], "Ir": [2.07]}, "height_over_the_clean_face's_outermost_heavy_atom_ang": 2.5, "binding_energy_eV": {"r²SCAN": 290.71, "HSE06": 290.79, "PBEsol": 290.8}, "shifts": [{"from": "free Ir(MeCp)(chd)'s C bonded to H, 2 C and Ir (the mean of 2 such atoms, at 289.46 eV in r²SCAN)", "eV": {"HSE06": 1.28, "PBEsol": 1.16}, "initial-state_part_in_r²SCAN_eV": 1.52, "final-state_part_in_r²SCAN_eV": -0.27}], "in_r²SCAN": {"bader_charge_without_and_with_the_hole_e": [-0.04, -1.08], "species'_gain_of_bader_electrons_with_the_hole": 0.16, "range_of_the_like_atoms'_initial-state_shifts_from_this_one_eV": [-0.04, 0.03], "correction_for_the_hole's_images_already_included_eV": 2.26}}, {"line": "C 1s", "atom": "C3", "which_is": "C in C6H8Ir, bonded to 2 H and 2 C", "atoms_like_it_with_itself": 2, "bond_lengths_ang": {"H": [1.09, 1.1], "C": [1.51, 1.54]}, "height_over_the_clean_face's_outermost_heavy_atom_ang": 2.0, "binding_energy_eV": {"r²SCAN": 290.35, "HSE06": 290.4, "PBEsol": 290.36}, "shifts": [{"from": "free Ir(MeCp)(chd)'s C bonded to 2 H and 2 C", "eV": {"r²SCAN": 0.51, "HSE06": 0.53, "PBEsol": 0.43}, "initial-state_part_in_r²SCAN_eV": 0.99, "final-state_part_in_r²SCAN_eV": -0.48}], "in_r²SCAN": {"bader_charge_without_and_with_the_hole_e": [0.07, -1.08], "species'_gain_of_bader_electrons_with_the_hole": 0.11, "correction_for_the_hole's_images_already_included_eV": 2.24}}, {"line": "O 1s", "atom": "O4", "which_is": "surface O bonded to Si, and to Ir of the species", "atoms_like_it_with_itself": 1, "bond_lengths_ang": {"Si": [1.62], "species Ir": [1.92]}, "height_over_the_clean_face's_outermost_heavy_atom_ang": -0.4, "binding_energy_eV": {"r²SCAN": 536.8, "HSE06": 536.75, "PBEsol": 536.95}, "shifts": [{"from": "the substrate's own line", "eV": {"r²SCAN": -1.18, "HSE06": -1.2, "PBEsol": -1.0}, "initial-state_part_in_r²SCAN_eV": -0.11, "final-state_part_in_r²SCAN_eV": -1.07}], "in_r²SCAN": {"bader_charge_without_and_with_the_hole_e": [-1.37, -0.82], "correction_for_the_hole's_images_already_included_eV": 2.1}}], "agreement_of_the_functionals": {"shifts_whose_sign_they_agree_on": 4, "shifts_whose_sign_they_disagree_on": 0, "their_mean_span": "0.14 eV, or 16% of the shifts' mean size"}, "clean_face's_top_atoms'_binding_energies_in_r²SCAN_eV": ["O bonded to H and Si, 0.3 Å deep: 538.52", "O bonded to 2 Si, 1.3 Å deep: 538.13", "O bonded to 2 Si, 1.9 Å deep: 538.04", "O bonded to 2 Si, 2.9 Å deep: 537.98"], "structure": {"about": "In Å, with z along the outward normal. The atoms with lines are numbered, and the rest of the species and the slab's nearest atoms follow.", "cell_ang": [[12.857, 0.0, 0.0], [-2.052, 12.692, 0.0], [0.0, 0.0, 23.0]], "atoms": ["Ir1 0.00 0.00 0.00", "C2 0.48 -1.65 1.17", "C3 -0.33 -2.84 0.73", "O4 0.71 0.63 -1.67", "C -1.71 -2.38 0.23", "C -1.83 -0.88 0.39", "C -1.38 -0.22 1.59", "C -0.10 -0.64 2.01", "H -0.41 -3.55 1.56", "H 0.21 -3.36 -0.06", "H -1.83 -2.61 -0.83", "H -2.53 -2.87 0.76", "H -2.68 -0.43 -0.11", "H -1.86 0.65 2.01", "H 0.45 -0.10 2.78", "H 1.55 -1.82 1.29", "Si 0.62 -0.14 -3.08", "H 0.80 3.03 -1.12", "O 1.22 0.87 -4.20", "O 0.32 -3.89 -2.60", "O -3.37 -0.74 -2.61", "O -2.26 -4.04 -3.05", "O 1.47 -1.52 -3.09", "O -0.89 -0.59 -3.48", "O -1.28 -5.59 -1.25", "H -4.72 -3.38 -1.19", "Si -0.94 -4.90 -2.69", "O -4.96 -2.45 -1.26", "Si 2.01 2.29 -4.16", "O 3.16 2.30 -3.02", "O 0.41 3.90 -1.26", "H 4.01 -0.08 -1.14", "O -2.22 1.60 -3.16", "H -0.91 -6.47 -1.10", "Si -4.66 -1.72 -2.69", "Si -2.36 0.05 -3.59", "O 0.99 3.50 -3.82"]}, "run_times": ["the ground state of a slab in VASP, in PBEsol and then r²SCAN and then HSE06, with its answer to a field (126 atoms): 1,382 s on 16 vCPUs (Intel Xeon).", "a core hole of a slab in VASP, in PBEsol and then r²SCAN and then HSE06, 4 runs (126 atoms): 727 to 1,185 s each on 16 vCPUs (AMD EPYC)."]}